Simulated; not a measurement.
{"formula": "BiSe2", "space_group": "C2/m", "property": "point defect", "of": {"defect": "F on Se's site", "site": ["Se", "4i", 0.3126, 0, 0.3795]}, "method": {"name": "DD-RSH-CAM supercell at one k-point, with the atoms held where r²SCAN+rVV10 left them after a search in PBEsol, and corrected for its size", "program": "VASP 6.6.1, with our DFT code for the band gap and the permittivities, and pydefect 0.10.1 for the correction", "known_error": "Seventeen donors' levels were 0.19 eV from measured ones on average, but the six deeper than 0.1 eV were 0.4 off and the worst 1.7."}, "notes": ["Only the nearest neighbours are listed, so longer bonds may be left out.", "A shallow level's depth isn't the hybrid's own, since the model takes its mass and permittivity from the study in r²SCAN.", "The remaining notes are on the crystal's structure and ground state.", "A crystal with this formula and space group has been made, but this one began from another, predicted structure, and needn't have the same arrangement of atoms.", "The ground state's two gaps alone don't show whether spin–orbit coupling has inverted the bands.", "Without spin–orbit coupling, the gap in r²SCAN+rVV10 of a compound of Pb, Bi or Po can be far wider than the real one, as it is in PbTe and Bi₂Te₃.", "With spin–orbit coupling a gap in r²SCAN+rVV10 is usually too narrow, unless the bands are inverted, so it needn't be nearer the real one than the gap without."], "caution": "Some of these results are doubtful; see the notes after them.", "structure": {"cell": {"a": 10.944, "b": 4.174, "c": 9.276, "beta": 127.7}, "sites": [["Bi", "4i", 0.0419, 0, 0.3251], ["Se", "4i", 0.3126, 0, 0.3795], ["Se", "4i", 0.4181, 0, 0.0426]], "relaxed_in": "r²SCAN+rVV10", "starting_structure": "a calculated one from the Alexandria database"}, "values": {"host_band_gap_eV": 0.68, "stable_charges": [1, 0], "transition_levels": [{"charges": "+1/0", "above_valence_band_eV": 0.68, "below_conduction_band_eV": 0.0, "kind": "shallow donor"}]}, "ground_state": {"method": "r²SCAN+rVV10", "program": "our DFT code", "energy_above_hull_meV_per_atom": 41, "magnetic_order": "none"}, "notes_on_the_results": {"notes": ["Those differ slightly, which adds to the error of any difference between the runs, and can by itself fail a check.", "Charges from +1 to −1 were calculated, in a supercell of 48 atoms whose images lie 10.9 Å apart. There, at one mean-value k-point, away from Γ, VASP relaxed twelve defect structures with PBEsol, and then, with r²SCAN+rVV10, the best at each charge that the defect held. A relaxation stops, often at its first step in the second functional, once it is predicted to gain under 4 meV more in the first or 8 meV in the second, and that gain is counted. One that runs out of steps may have up to 50 meV left. The size correction (after Kumagai and Oba) uses a static permittivity of 16 to 101 by axis, from our DFT code's perturbation theory with r²SCAN. That functional gives this crystal a direct gap of only 0.54 eV, so the permittivity is a rough one, from a coarse k-mesh that avoids the points of high symmetry. Of two sites it is on the one that is lowest at a charge of +1, by 0.82 eV in PBEsol. Its other charges were started only there, and on another site its levels may differ.", "VASP then ran DD-RSH-CAM on three of the defect's structures and on the perfect cell, with the atoms held. Those are the states that were stable in r²SCAN or might become so, and the hybrid hasn't tested any other charge. The valence-band top is the perfect cell's highest level, moved by r²SCAN's step from its k-point to the true top, and the gap of 0.7 eV is DD-RSH-CAM's by our DFT code. These values leave out spin–orbit coupling, which narrows the ground state's gap by 0.36 eV. DD-RSH-CAM's share of exact exchange falls from 100% at short range to 6% at long range, which is the inverse of the crystal's electronic permittivity, and is half way between at 0.4 Å.", "As the Fermi level rises through the gap, the defect's charge goes from +1 to 0. (+1/0) is shallow: no deeper state of its electron was found, and a hydrogen-like model with a calculated band mass of 0.18 free-electron masses binds it by under 0.01 eV. No negative state was found to be stable in the gap (though the crossing (+1/−1) lies only 0.34 eV inside the conduction band).", "Counting from the valence-band top, the study from r²SCAN+rVV10's energies, in HSE06's gap of 0.8 eV, has (+1/0) shallow, under 0.01 eV from the conduction-band bottom by a hydrogen-like model.", "At a charge of +1, it has 3 Bi at 2.18 to 2.88 Å and 1 Se at 3.45 Å, where Se had 3 Bi at 2.68 to 3.01 Å and 1 Se at 3.26 Å, and lies 0.7 Å off the site.", "In DD-RSH-CAM some of the charge is in a band at a charge of 0, so that state is left out.", "These further numbers aren't settled. A state at a charge of 0 isn't counted, since some of the charge is in a band. If it is counted, then by DD-RSH-CAM's own states, at +1, 0 and −1, (+1/0) lies 0.56 eV inside the conduction band. The energy of so spread an electron depends on the cell. At its one k-point, the perfect crystal's lowest empty level lies 0.67 eV above the conduction-band bottom, and the electron gains up to 0.11 eV by exchange with itself.", "The remaining notes are on the crystal's structure and ground state.", "Another structure of this formula, one from the Materials Project in space group C2/m too but with its atoms arranged differently, lies 26 meV per atom below the crystal."]}, "run_times": {"this_property": ["Our DFT code, r²SCAN DFPT permittivity and Born charges with their ground state (6 atoms, 240 k-points, further k-points of its own for the field's response): 63 s on 16 vCPUs (AMD EPYC).", "Our DFT code, RPA@r²SCAN dielectric matrix at one q-point with its ground state (6 atoms, 3 k-points, 699 empty bands, 150 eV screening cutoff): 11 s on 16 vCPUs (Intel Xeon).", "Our DFT code, DD-RSH-CAM single point (6 atoms, 108 k-points): 82 s on 16 vCPUs (Intel Xeon).", "Our DFT code, DD-RSH-CAM's screened stand-in single point with band energies (6 atoms, 108 k-points, bands at 9 k-points): 2.5 min on 16 vCPUs (Intel Xeon).", "Our DFT code, r²SCAN single point, 2 runs (6 atoms): 7 s (72 k-points) and 15 s (240 k-points) on 4 vCPUs (AMD EPYC).", "Our DFT code, r²SCAN single point with band energies (6 atoms, 160 k-points, bands at 226 k-points): 12 s on 16 vCPUs (AMD EPYC).", "Our DFT code, r²SCAN single point with band energies, 2 runs (6 atoms, 160 k-points): 14 s (bands at 60 k-points) and 18 s (bands at 101 k-points) on 4 vCPUs (AMD EPYC).", "Our DFT code, HSE06 single point with band energies (6 atoms, 108 k-points, bands at 9 k-points): 2.4 min on 16 vCPUs (Intel Xeon).", "Our DFT code, r²SCAN single point with band energies (6 atoms, 135 k-points, bands at 4 k-points): 14 s on 4 vCPUs (Intel Xeon).", "Our DFT code, r²SCAN DFPT permittivity and Born charges with their ground state (6 atoms, 60 k-points): 2.0 min on 16 vCPUs (Intel Xeon).", "Our DFT code, r²SCAN DFPT Γ-point phonons with their ground state (6 atoms, 60 k-points): 3.4 min on 16 vCPUs (Intel Xeon).", "pydefect, finite-size charge corrections, 16 runs: 2 to 5 s each on 4 vCPUs (Intel Xeon), summing to 46 s.", "Its runs, timed or not, include those on the perfect crystal, and the semilocal search for the defect's structures."]}}